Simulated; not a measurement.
{"film": "amorphous InGaZnO₄ (cooled at 270 K/ps)", "defect": "an oxygen vacancy", "method": "Plane-wave PAW DFT in VASP 6.6.1, with the potentials In_d, Ga_d_GW, Zn, O and H, at 450 eV, in a periodic amorphous cell of about 72 metal atoms, made self-consistent at the one k-point (¼, ¼, ¼). Each run begins with a rough one in PBEsol, which in a charged cell gives a BRMIX warning, as it starts from neutral atoms. Every run is a single point at a structure that r²SCAN relaxed in our DFT code, in a cell that a learned potential had quenched. A defect's structure is a minimum from a search about one site. It needn't be the lowest there, nor its charge the stable one. The cell has one defect for about 100 O, and a uniform background cancels any charge. Its O are matched to the perfect film's by the least movement, which also names any vacant site, and a distance from the defect is from the nearest of that site and its H. r²SCAN and LAK are meta-GGAs, and HSE06 is a screened hybrid. A shift is a core electron's binding energy, as XPS sees it, less its element's mean in the perfect cell. An initial-state shift has no hole, and is that of the depth of r²SCAN's 1s level, for the metals too. A shift with the hole comes from the cost in total energy of taking an electron from one atom's O 1s, In 3d, Ga 2p or Zn 2p shell and out of the cell, while the valence electrons relax, without spin, and the atoms and the other core electrons are held. That cost less the 1s level's depth is set against its mean over eight O, or two atoms of that metal, drawn at random from the perfect cell, and the difference is added to the initial-state shift. A defect's cell is aligned with the perfect one on the levels of the half of the atoms that lie furthest from the defect. The atoms described are any hydroxyl's O, the nearest metal to any H on metal and, where electrons are trapped, the nearby metal or pair of metals whose spheres gain most s electrons in r²SCAN. Beside an H, those must also match the metals that hold the electrons in our DFT code. If that leaves no O or no metal, the most changed one is added, which is that within 4 Å whose 1s level the defect moves most, up or down. In, Ga and Zn count as bonded to O within 2.65, 2.35 and 2.5 Å, and to H within 2.45, 2.2 and 2.25, and H to O within 1.3.", "film's_making": "The film is modelled by 8 cubic, periodic and stoichiometric cells of 168 atoms, with no surface and no hydrogen of their own. A learned potential cooled each from a melt, at 270 K/ps from 1,900 to 700 K, at no pressure. r²SCAN relaxed the cells to zero pressure, though a cube keeps a shear stress of about 1 GPa, and aged them: it put a vacancy (neutral, and +2) or a proton at each O, or a hydride beside each metal atom, relaxed, undid that and relaxed again, and kept any form that was over 0.04 eV lower with no O–O or metal–metal bond. A wider search can still find lower ones. A sputtered or ALD film isn't made so, and its structure may differ.", "known_errors": "An initial-state shift can have the wrong sign beside a defect: in our first 450 or so defects, r²SCAN's hole added 0.4 to 1.0 eV at a hydroxyl, and took 0.3 to 1.0 eV from a metal with trapped electrons, 0.2 ± 0.1 from a hydride's metal and 0.1 ± 0.2 from an O beside a vacancy. Beside a charged defect that was alone, with no free carriers, the shifts would be roughly 0.2 eV higher for each positive charge and lower for each negative one, which can be 100% of them, and that isn't added. The few drawn atoms leave the zero of the shifts with a hole unsure by about 0.04 eV, or 8% of a shift of 0.5 eV. In five defects' cells, a cutoff of 600 eV or four k-points moved r²SCAN's shifts by at most 0.01 eV, or 2% of their mean size. Between gases, such shifts were within about 5% of those of PySCF with all electrons, though each metal had only two or three gases. No larger cell was tried, and no second code has repeated a film.", "lab_check": "Against hydroxyls' measured O 1s shifts in eight crystalline hydroxides and oxyhydroxides, r²SCAN's were 14% (0.16 eV) off on average, mostly too small, which passes our bar of 25%. LAK's and HSE06's were 12% off. In amorphous InGaZnO₄, ZnGa₂O₄ and ZnAl₂O₄, seven separations of O 1s from a metal's line, less the same in that metal's own oxide, were 92% (0.23 eV) off in r²SCAN, which misses that bar, though the sources themselves scatter by 0.1 to 0.3 eV. The shifts of metal–metal bonds in GaSe and InSe had the right sign and were 33% too small, but are too few for a test. No shift at a vacancy or a hydride was checked.", "series": "XPS shifts: oxygen vacancies in amorphous InGaZnO₄ (cooled at 270 K/ps)", "cell": {"name": "cell 4, site 79", "atoms_with_no_defect": "In24 Ga24 Zn24 O96", "side_Å": 12.87, "film's_density_g/cm³": 5.75}, "charge": "0", "metals_about_the_vacant_site_in_the_perfect_film": "InGaZn2", "atoms_within_4_Å_of_the_defect_or_described_below,_by_their_numbers_in_this_cell,_xyz_in_Å": "the vacant site: 0.00 0.00 0.00; Ga 26: 0.90 -0.88 0.82; In 13: 0.83 1.00 -1.41; Zn 61: -1.58 -0.83 -1.21; Zn 58: -1.89 1.60 0.50; O 165: -0.52 -2.02 1.52; O 113: -0.85 2.41 -0.90; O 106: 1.42 0.09 2.38; O 139: -0.95 0.29 -2.61; O 81: -3.02 0.21 -0.24; O 73: 1.95 -2.38 0.17; O 87: -1.69 -2.67 -0.99; O 161: -1.51 1.84 2.35; O 121: 1.68 -0.58 -2.84; In 12: 0.50 1.98 2.90; O 148: 2.63 2.30 -0.90; Zn 67: -0.73 -3.62 0.39; Ga 27: -1.83 -1.79 2.78; O 122: 1.29 3.27 1.41; O 98: 3.75 -0.40 -0.64; Zn 60: -1.86 2.12 -2.69; In 4: 2.77 -2.07 -1.85", "atoms": [{"line": "O 1s of atom 81", "is": "the most changed O within 4 Å", "neighbours_(and_how_many_O_each_metal_has)": "Ga at 1.91 Å (4 O), Zn at 1.94 Å (3 O), Zn at 2.02 Å (3 O), Zn at 2.21 Å (6 O)", "from_the_defect_Å": 3.03, "in_the_perfect_film": "Ga at 1.87 Å (4 O), Zn at 1.99 Å (4 O), Zn at 2.07 Å (4 O), Zn at 2.15 Å (6 O)", "moved_from_there_Å": 0.05, "initial-state_shift_in_r²SCAN_eV": 0.53, "of_which_the_change_from_the_perfect_film_eV": 0.29, "shift_with_the_hole_eV": {"r²SCAN": 0.53, "LAK": 0.52, "HSE06": 0.53}}, {"line": "Ga 2p of atom 26", "is": "a metal with a share of the trapped electrons", "neighbours": "O at 1.90, 1.95 and 1.95 Å; nearest metal In at 2.92 Å", "from_the_defect_Å": 1.5, "in_the_perfect_film": "O at 1.84, 1.84, 1.88 and 1.88 Å; nearest metal Zn at 3.14 Å", "moved_from_there_Å": 0.41, "s_electrons_gained_in_r²SCAN": 0.1, "initial-state_shift_in_r²SCAN_eV": 0.32, "of_which_the_change_from_the_perfect_film_eV": 0.14, "shift_with_the_hole_eV": {"r²SCAN": -0.25, "LAK": -0.27, "HSE06": -0.25}}, {"line": "In 3d of atom 13", "is": "a metal with a share of the trapped electrons", "neighbours": "O at 2.22, 2.25, 2.25, 2.28 and 2.30 Å; nearest metal Ga at 2.92 Å", "from_the_defect_Å": 1.92, "in_the_perfect_film": "O at 2.13, 2.14, 2.20, 2.23, 2.23 and 2.24 Å; nearest metal Zn at 3.03 Å", "moved_from_there_Å": 0.27, "s_electrons_gained_in_r²SCAN": 0.06, "initial-state_shift_in_r²SCAN_eV": 0.29, "of_which_the_change_from_the_perfect_film_eV": 0.42, "shift_with_the_hole_eV": {"r²SCAN": -0.13, "LAK": -0.14, "HSE06": -0.19}}], "other_atoms_within_4_Å": {"columns": "the atom (and its neighbours), its distance from the defect in Å, its initial-state shift in r²SCAN, and the change in that from the perfect film, in eV", "rows": ["Zn 61 (3 O, was 4 O) 2.16 0.73 0.69", "Zn 58 (3 O, was 4 O) 2.53 0.96 0.63", "O 165 (Ga2Zn) 2.58 0.36 -0.11", "O 113 (InZn3) 2.71 0.21 0.25", "O 106 (InGa2) 2.77 0.27 -0.13", "O 139 (In2Zn2) 2.79 -0.12 0.26", "O 73 (InGa2) 3.08 0.40 -0.21", "O 87 (InZn3) 3.32 -0.17 0.03", "O 161 (InGaZn) 3.34 0.55 0.19", "O 121 (In4, was In3) 3.35 -0.10 0.01", "In 12 (5 O) 3.55 0.33 -0.01", "O 148 (In3Ga) 3.61 0.15 -0.06", "Zn 67 (4 O) 3.72 0.25 0.08", "Ga 27 (4 O) 3.78 0.04 0.01", "O 122 (In2Zn2) 3.78 0.11 -0.03", "O 98 (InGaZn) 3.82 -0.51 -0.08", "Zn 60 (4 O) 3.90 0.15 0.13", "In 4 (6 O) 3.93 0.44 -0.06"]}, "initial-state_shifts_in_r²SCAN_of_the_cell's_95_O": {"mean_change_from_the_perfect_film_of_the_12_within_4_Å_eV": 0.03, "greatest_eV": {"here": 0.69, "at_the_same_sites_in_the_perfect_film": 0.72}, "number_over_+0.8_eV": {"here": 0, "at_the_same_sites_in_the_perfect_film": 0}}, "mean_seconds_for_one_hole_on_16_vCPUs,_with_the_last_two_starting_from_r²SCAN's_orbitals": {"the start in PBEsol": 282, "r²SCAN": 432, "LAK": 514, "HSE06": 2407}, "run_times": ["r²SCAN ground state, with core levels and field gradients, in VASP, 2 runs (167 to 168 atoms): 773 to 1,027 s each on 16 vCPUs (AMD EPYC, Intel Xeon).", "single points with a core hole in r²SCAN, then LAK, then HSE06, in VASP, 3 runs (167 atoms): 3,482 to 3,838 s each on 16 vCPUs (Intel Xeon).", "LAK ground state, with core levels and field gradients, in VASP (167 atoms): 1,146 s on 16 vCPUs (AMD EPYC).", "HSE06 ground state, with core levels and field gradients, in VASP (167 atoms): 3,123 s on 16 vCPUs (AMD EPYC)."]}